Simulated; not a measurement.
{"series": "Competing phases: rutile TiO₂ with 1 Y for Ti in 16 formula units, made neutral, in the lowest arrangement found, stress-free", "what_changes": "what makes it neutral", "about": "These values are gathered from the members' own records, and the series may have further members that aren't given here. A pair of members is compared in the methods that have both. The methods disagree on it if two put it in opposite orders, each by more than any stated margin, and it's otherwise too close to tell if one is within that margin. Signs are counted likewise. A percentage is null where the mean size is within the margin. Agreement between methods doesn't show that they're right.", "quantities": [{"quantity": "the anatase phase's energy over the rutile one's, in meV per formula unit", "methods_and_checks": ["DFT in VASP at 0 K, in small ordered cells, from structures that the learned potential PET-MAD proposed. Each functional has its own relaxations, but for HSE06, which is on the r²SCAN+rVV10 structures. Of the checks against measurements that bear on such cells, r²SCAN+rVV10 passed none and missed 1, as the members' records say. A doped cell is one arrangement in one shape of cell, either of which can decide the sign of a change. Every method here puts undoped anatase, brookite and α-PbO₂-type TiO₂ below rutile, though all three are measured to lie above it."], "members": [{"member": "1 Cl for O", "note": "The rutile cell ends in another form in PBEsol than in r²SCAN+rVV10 and the LDA, so their values are for different structures, in which some distances differ by about 0.8 Å or more, even at one volume. HSE06's energy for the rutile cell isn't for the form that r²SCAN+rVV10 kept, but for another of that functional's relaxed forms, which HSE06 puts 5 meV per formula unit lower.", "r²SCAN+rVV10": 39.6, "PBEsol": -19.0, "LDA": 6.3, "HSE06": -39.5}, {"member": "1 F for O", "r²SCAN+rVV10": -3.2, "PBEsol": -63.1, "LDA": -32.3, "HSE06": -96.6}, {"member": "1 P for Ti", "note": "The rutile cell ends in another form in the LDA than in r²SCAN+rVV10 and PBEsol, so their values are for different structures, in which some distances differ by about 3.2 Å or more, even at one volume. ", "r²SCAN+rVV10": -6.2, "PBEsol": -61.1, "LDA": -26.5, "HSE06": -89.1}, {"member": "1 Sb for Ti", "r²SCAN+rVV10": 25.1, "PBEsol": -39.0, "LDA": -8.2, "HSE06": -67.0}, {"member": "1 Ta for Ti", "r²SCAN+rVV10": 9.7, "PBEsol": -51.5, "LDA": -21.8, "HSE06": -83.7}, {"member": "1 V for Ti", "r²SCAN+rVV10": 8.2, "PBEsol": -50.2, "LDA": -19.5, "HSE06": -84.9}, {"member": "1 interstitial H", "r²SCAN+rVV10": 8.3, "PBEsol": -49.9, "LDA": -21.7, "HSE06": -80.8}, {"member": "1 interstitial Li", "r²SCAN+rVV10": -15.0, "PBEsol": -70.3, "LDA": -42.9, "HSE06": -103.6}], "agreement": {"margin": 1.5, "all methods": {"on_each_member's_sign": {"agree": 3, "disagree": 5}, "on_each_pair's_order": {"agree": 24, "disagree": 2, "too_close_to_tell": 2}}, "PBEsol against r²SCAN+rVV10": {"on_each_member's_sign": {"agree": 3, "disagree": 5}, "on_each_pair's_order": {"agree": 24, "disagree": 1, "too_close_to_tell": 3}, "mean_difference": -58.8, "mean_absolute_difference_as_percent_of_the_mean_size": 408.2, "mean_absolute_difference_in_changes_between_members_as_percent_of_their_mean_size": 17.2}, "LDA against r²SCAN+rVV10": {"on_each_member's_sign": {"agree": 4, "disagree": 4}, "on_each_pair's_order": {"agree": 24, "disagree": 1, "too_close_to_tell": 3}, "mean_difference": -29.1, "mean_absolute_difference_as_percent_of_the_mean_size": 202.2, "mean_absolute_difference_in_changes_between_members_as_percent_of_their_mean_size": 22.6}, "HSE06 against r²SCAN+rVV10": {"on_each_member's_sign": {"agree": 3, "disagree": 5}, "on_each_pair's_order": {"agree": 24, "disagree": 1, "too_close_to_tell": 3}, "mean_difference": -89.0, "mean_absolute_difference_as_percent_of_the_mean_size": 617.3, "mean_absolute_difference_in_changes_between_members_as_percent_of_their_mean_size": 29.3}}}, {"quantity": "the α-PbO₂-type phase's energy over the rutile one's, in meV per formula unit", "methods_and_checks": ["DFT in VASP at 0 K, in small ordered cells, from structures that the learned potential PET-MAD proposed. Each functional has its own relaxations, but for HSE06, which is on the r²SCAN+rVV10 structures. Of the checks against measurements that bear on such cells, r²SCAN+rVV10 passed none and missed 1, as the members' records say. A doped cell is one arrangement in one shape of cell, either of which can decide the sign of a change. Every method here puts undoped anatase, brookite and α-PbO₂-type TiO₂ below rutile, though all three are measured to lie above it."], "members": [{"member": "1 Cl for O", "note": "The rutile cell ends in another form in PBEsol than in r²SCAN+rVV10 and the LDA, so their values are for different structures, in which some distances differ by about 0.8 Å or more, even at one volume. The α-PbO₂-type cell is partly rebuilt, since its framework has 3 bonds that the ideal phase lacks. HSE06's energy for the rutile cell isn't for the form that r²SCAN+rVV10 kept, but for another of that functional's relaxed forms, which HSE06 puts 5 meV per formula unit lower.", "r²SCAN+rVV10": -22.5, "PBEsol": -17.3, "LDA": -26.9, "HSE06": 2.2}, {"member": "1 F for O", "r²SCAN+rVV10": -38.4, "PBEsol": -30.9, "LDA": -39.5, "HSE06": -17.3}, {"member": "1 P for Ti", "note": "The rutile cell ends in another form in the LDA than in r²SCAN+rVV10 and PBEsol, so their values are for different structures, in which some distances differ by about 3.2 Å or more, even at one volume. The α-PbO₂-type cell is partly rebuilt, since its framework has 2 bonds that the ideal phase lacks.", "r²SCAN+rVV10": -54.2, "PBEsol": -41.5, "LDA": -48.0, "HSE06": -26.8}, {"member": "1 Sb for Ti", "r²SCAN+rVV10": -47.6, "PBEsol": -42.0, "LDA": -50.0, "HSE06": -28.8}, {"member": "1 Ta for Ti", "r²SCAN+rVV10": -51.8, "PBEsol": -43.7, "LDA": -52.3, "HSE06": -32.9}, {"member": "1 V for Ti", "r²SCAN+rVV10": -44.4, "PBEsol": -35.2, "LDA": -43.8, "HSE06": -23.9}], "agreement": {"margin": 1.5, "all methods": {"on_each_member's_sign": {"agree": 5, "disagree": 1}, "on_each_pair's_order": {"agree": 13, "disagree": 2}}, "PBEsol against r²SCAN+rVV10": {"on_each_member's_sign": {"agree": 6, "disagree": 0}, "on_each_pair's_order": {"agree": 13, "disagree": 1, "too_close_to_tell": 1}, "mean_difference": 8.05, "mean_absolute_difference_as_percent_of_the_mean_size": 18.7, "mean_absolute_difference_in_changes_between_members_as_percent_of_their_mean_size": 24.2}, "LDA against r²SCAN+rVV10": {"on_each_member's_sign": {"agree": 6, "disagree": 0}, "on_each_pair's_order": {"agree": 13, "disagree": 2}, "mean_difference": -0.267, "mean_absolute_difference_as_percent_of_the_mean_size": 5.9, "mean_absolute_difference_in_changes_between_members_as_percent_of_their_mean_size": 31.0}, "HSE06 against r²SCAN+rVV10": {"on_each_member's_sign": {"agree": 5, "disagree": 1}, "on_each_pair's_order": {"agree": 13, "disagree": 2}, "mean_difference": 21.9, "mean_absolute_difference_as_percent_of_the_mean_size": 50.8, "mean_absolute_difference_in_changes_between_members_as_percent_of_their_mean_size": 30.2}}}]}